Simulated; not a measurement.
{"formula": "Ag2Mn3Br8", "space_group": "R-3m", "property": "refractive index and optical absorption", "method": {"name": "r²SCAN+U+rVV10 by independent particles, moved to HSE06's gap, without excitons, local fields, phonons or spin–orbit coupling", "program": "dft", "known_error": "We have no test on magnets, and in our tests on 54 other crystals with direct gaps over 1.2 eV, it missed the refractive index measured below the gap by 3% on average."}, "notes": ["In a magnet one shift for all transitions is crude, and those within an ion's own shell, which colour many such crystals, are missing.", "The onsets share the error of HSE06's gap. We have no test on such magnets, and in our tests on 44 magnetic insulators of 3d metals HSE06 missed the measured gap by 0.7 eV on average.", "The remaining notes are on the crystal's structure and ground state.", "In our tests on five chlorides and bromides, the gap in r²SCAN with a U was up to 1.5 eV too narrow.", "r²SCAN+U+rVV10 can choose the wrong magnetic order, or give one to a crystal that really has none."], "structure": {"cell": {"a": 7.713, "c": 20.293}, "sites": [["Ag", "6c", 0, 0, 0.3362], ["Mn", "9d", 0.5, 0, 0.5], ["Br", "6c", 0, 0, 0.0919], ["Br", "18h", 0.1632, 0.8368, 0.2426]], "relaxed_in": "r²SCAN+U+rVV10 (U = 1.7 eV on Mn)", "starting_structure": "a calculated one, made by putting other elements into a structure from the Materials Project or the Crystallography Open Database and relaxing it with the learned potential PET-OMat"}, "values": {"refractive_index_at_long_wavelengths": 1.99, "electronic_permittivity": 3.95, "refractive_index_at_589_nm": 2.04, "refractive_index_at_589_nm_by_polarisation": {"across c": 2.03, "along c": 2.06}, "birefringence_at_long_wavelengths": 0.027, "birefringence_at_589_nm": 0.031, "abbe_number": 26, "onset_of_direct_absorption_at_1_per_μm_eV": 4.31, "onset_above_band_gap_eV": 0.63, "onset_of_direct_absorption_at_10_per_μm_eV": 4.83, "direct_absorption_at_589_nm_per_μm": 0, "efficiency_of_an_ideal_solar_cell_0.5_μm_thick_by_direct_absorption_percent": 0.0}, "ground_state": {"method": "r²SCAN+U+rVV10", "program": "dft", "energy_above_hull_meV_per_atom": 34, "magnetic_order": "antiferromagnetic"}, "notes_on_the_results": {"notes": ["Every transition is moved up by 0.76 eV, which makes the least direct gap 3.68 eV, as in HSE06. That is also its band gap.", "The transition across r²SCAN+U+rVV10's least direct gap is forbidden or nearly so: its Kane energy 2|p|²/m is under 0.01 eV. The first transition at that point whose mean Kane energy is 1 eV or more lies 0.72 eV higher.", "Direct absorption that is under 1 per μm, but can still matter in a thick piece, begins at the least direct gap of 3.68 eV.", "Some polarisation reaches 1 per μm at 4.28 eV, and at 4.44 eV all of them do, a spread of 0.16 eV. By axis, it is first reached at 4.28 eV across c and 4.44 eV along c.", "Up to 11 eV, the mean ε₂, smoothed by 0.1 eV, has peaks of 5.7 at 8.1 eV and 4.6 at 10.0 eV."]}, "run_times": {"this_property": ["HSE06 single point with band energies (26 atoms, 16 k-points, bands at 2 k-points, spin-polarised): 72 s on 32 vCPUs (Intel Xeon).", "r²SCAN+U+rVV10 single point with independent-particle optics (26 atoms, 64 k-points, 294 bands, k·p interpolation between the k-points, spin-polarised): 6.5 min on 16 vCPUs (Intel Xeon).", "r²SCAN+U+rVV10 single point with independent-particle optics (26 atoms, 64 k-points, 1 k-point for the optics, 84 empty bands, spin-polarised): 65 s on 16 vCPUs (Intel Xeon).", "Together these used 2.7 vCPU-hours."]}}